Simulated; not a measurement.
{"material": "amorphous SiO₂/largely crystalline HfO₂ with an oxide layer of 50% Nb and 50% Sc, at 10.9×10¹⁴ cations/cm²", "family": "thinner and thicker dipole layers between amorphous silica and largely crystalline hafnia", "design": {"dopant": "Nb", "codopant": "Sc", "share": 50, "cations": 12}, "added_cations_1e14_per_cm2": {"Nb": 5.44, "Sc": 5.44}, "method": "Learned potentials made this structure. NEP89 quenched the two films, and PET-MAD relaxed them, and then, with every mass set to 25 u, melted the middle of the stack at 5000 K, held it at 3200 K for 4.5 ps, cooled it to 1400 K in 9 ps and then to 100 K, and relaxed it. r²SCAN at 500 eV (PAW, Γ point, dipole correction) then relaxed it for up to 12 steps, towards 0.12 eV/Å. Atoms tagged 0 stayed where the potentials put them, and those tagged 2 moved as one body. The undoped stacks' and crystalline oxides' values were calculated beforehand in the DFT code, with the same PAW files. A threshold shift is the vacuum step of a blank, which is the same stack with a layer of HfO₂, less this stack's. The blank's layer has as many cations as this one. What HSE06 adds to the blank is taken from a blank with eight. No cell was tested for whether bonds still join the silica to the hafnia.", "check_against_measurements": "At this dose the method failed its check. With La, Al and Y, mean shifts from the blank were 0.37 V off, where predicting no shift gives 0.29, though the three came out in the measured order. From the stack with no layer, which wasn't the check's zero, they were 0.20 V off. The measured values were interpolated or scaled from other doses, and the other elements and quantities are unchecked at this one. No measured shift was compared for Nb. Measured with Sc alone, in other stacks: −0.05 V for a whole film of its oxide, with fixed charge taken out (Adachi et al., ECS Transactions 11(4), 157, 2007).", "limits": "There is no silicon channel, gate metal or fixed charge, and the layer was put at the interface by hand. The potentials have no explicit long-range electrostatics. PET-MAD's energies favour large dipoles more than r²SCAN's do, so it probably exaggerates differences between layers. The slab's free faces can set its gap. The melt's height is fixed by an assumed volume for each oxide, which the added thickness mostly repeats.", "note": "This is one small glass. Its step scatters from glass to glass by 0.6 to 1.2 V, depending on the layer, so only the mean of many is a prediction. A state's shares are as the DFT code divides it among the atoms, and another division would give other shares.", "zero_of_the_shifts": "The blank only adds HfO₂ to HfO₂, which should shift nothing, yet its vacuum step lies 0.41 ± 0.05 V from that of the stack with no layer, for an unknown cause. So the zero of these shifts is unsure by about that much, and those from the blank were mostly more negative than the measured ones. This layer's mean shift is negative from the blank and positive from the stack with no layer, so the calculation doesn't show which way it moves a threshold.", "threshold_shift_of_all_cells_V": {"mean": -0.199, "standard_error": 0.065, "cells": 128, "mean_from_the_stack_with_no_layer": 0.211}, "r2SCAN": {"vacuum_step_hafnia_less_silica_eV": -1.07, "slab_gap_eV": 3.122, "highest_filled_state_shares": {"Si": 0.0, "O": 0.95, "Hf": 0.03, "Nb": 0.02, "Sc": 0.01}, "lowest_empty_state_shares": {"Si": 0.0, "O": 0.31, "Hf": 0.02, "Nb": 0.63, "Sc": 0.04}, "threshold_shift_V": -0.859, "largest_force_left_eV_per_angstrom": 1.127, "dopants": {"Nb": {"effective_coordination_number": 4.68, "oxygen_bond_angstrom": 1.922, "share_of_its_oxygens_on_Si": 0.19, "share_of_its_oxygens_on_Hf": 0.56}, "Sc": {"effective_coordination_number": 4.95, "oxygen_bond_angstrom": 2.067, "share_of_its_oxygens_on_Si": 0.41, "share_of_its_oxygens_on_Hf": 0.41}}, "Si_O_Si_bridges": 41, "oxygens_on_one_Si": 14, "O_O_bonds": 0}, "structure_from_the_learned_potentials": {"cell_angstrom": [10.5, 10.5, 31.0], "elements": "Si Si O O Si O O Si O Si Si Si O O O O Si Si O O O O Si O O O O O Si O Si O O O O O Si O Si O Si O O O O O O O O O Si O Si Si Si Si O Si O O O O O Si Si O O O O O O Si O Hf O Hf O O O O O O O O O Hf O Hf Hf O O O O O O Hf Hf O Hf Hf O O O O O O Hf Hf O Hf Hf Hf O O Hf O Hf O O Hf O Hf O O Hf Hf O Hf O O O O O O Hf O O O O Hf O Hf O O Nb O O O Sc O Nb O Sc O O O O O O O O O O Nb O O Nb Nb Sc O O O O Nb O Sc O O Sc Sc", "tags": "011000010001101000101101010110100101011010111000000101110001111011010101222121111121211212211212111121122221112122212222222212112221112211221111111111111111111111111111111111111111", "positions_angstrom": [[4.136, 7.156, 6.566], [7.14, 9.833, 12.31], [6.247, 0.624, 11.827], [8.192, 3.64, 8.884], [0.783, 10.255, 6.218], [3.46, 0.611, 9.25], [5.888, 6.121, 8.785], [5.06, 6.103, 11.873], [10.328, 5.417, 8.163], [1.398, 2.364, 6.712], [1.23, 7.497, 6.137], [5.553, 7.762, 16.635], [8.223, 9.502, 11.136], [1.045, 3.868, 6.288], [2.49, 3.243, 10.563], [9.166, 0.664, 9.083], [3.33, 0.616, 7.643], [4.938, 7.411, 9.181], [5.868, 8.822, 12.54], [4.761, 0.127, 7.103], [5.517, 7.271, 18.206], [5.186, 2.703, 10.736], [5.347, 4.935, 7.762], [2.537, 8.832, 10.688], [4.253, 4.158, 8.672], [0.205, 8.479, 11.682], [7.31, 9.97, 7.319], [1.277, 6.515, 10.167], [9.224, 8.229, 11.061], [4.71, 5.647, 6.447], [8.773, 3.495, 10.377], [0.608, 2.029, 8.092], [0.932, 1.259, 5.582], [1.032, 0.449, 10.242], [3.703, 7.352, 8.125], [6.547, 5.5, 11.699], [5.804, 9.42, 7.387], [4.037, 4.93, 11.286], [8.087, 5.668, 12.205], [8.168, 1.87, 6.938], [0.036, 1.447, 9.48], [9.794, 10.191, 6.814], [3.253, 0.452, 11.844], [7.831, 10.06, 13.731], [6.822, 3.901, 15.8], [0.265, 6.257, 5.694], [1.03, 7.616, 7.766], [5.348, 8.243, 6.319], [2.071, 10.156, 7.236], [5.714, 8.797, 8.891], [7.937, 3.423, 7.311], [10.183, 2.704, 10.43], [8.584, 0.428, 7.561], [2.554, 10.482, 10.469], [3.993, 3.658, 10.203], [1.565, 7.665, 11.335], [6.418, 3.913, 7.134], [10.377, 4.962, 6.601], [2.784, 7.264, 5.709], [4.701, 7.269, 10.768], [4.649, 6.348, 13.376], [9.046, 4.907, 11.107], [6.194, 2.807, 13.309], [0.256, 6.779, 8.932], [6.127, 2.738, 14.905], [8.472, 7.214, 12.043], [2.973, 2.084, 7.013], [9.496, 7.628, 9.553], [0.846, 8.879, 5.367], [8.351, 5.209, 13.692], [8.918, 4.305, 6.356], [6.307, 2.232, 11.791], [3.587, 0.443, 25.569], [10.207, 7.44, 24.106], [6.073, 2.191, 23.806], [8.607, 5.718, 21.484], [6.07, 5.69, 23.813], [2.167, 0.446, 21.799], [9.369, 8.658, 15.927], [4.712, 2.321, 20.185], [1.877, 2.1, 19.94], [9.909, 0.428, 21.938], [0.821, 9.189, 23.813], [5.611, 9.376, 16.344], [0.819, 5.692, 23.819], [7.743, 9.896, 15.702], [7.35, 3.906, 21.742], [2.294, 2.192, 25.198], [10.363, 2.063, 17.135], [8.835, 3.94, 25.574], [8.796, 2.196, 23.61], [1.833, 9.239, 19.972], [5.662, 1.069, 18.091], [3.549, 2.198, 23.614], [4.679, 0.427, 21.928], [10.206, 3.941, 24.102], [3.229, 2.224, 21.502], [1.464, 6.249, 15.794], [5.938, 7.486, 20.267], [8.53, 2.201, 21.484], [6.071, 9.19, 23.81], [6.713, 1.431, 15.773], [7.457, 7.428, 21.731], [3.547, 9.189, 23.617], [3.585, 3.94, 25.572], [8.793, 5.69, 23.617], [2.293, 5.69, 25.202], [5.808, 0.403, 20.189], [7.014, 9.184, 20.05], [8.49, 9.206, 21.482], [2.292, 9.189, 25.201], [0.728, 0.431, 20.302], [8.835, 0.443, 25.564], [8.834, 7.441, 25.576], [7.542, 9.189, 25.198], [9.952, 7.485, 21.893], [10.21, 0.441, 24.097], [6.394, 3.939, 25.623], [3.544, 5.69, 23.616], [7.544, 2.192, 25.194], [3.584, 7.44, 25.57], [4.959, 0.441, 24.099], [6.396, 0.443, 25.623], [1.144, 3.939, 25.629], [0.614, 3.789, 20.161], [7.542, 5.689, 25.2], [9.359, 0.629, 16.166], [3.256, 9.173, 21.481], [1.146, 0.442, 25.624], [1.144, 7.443, 25.633], [6.394, 7.441, 25.626], [0.583, 3.912, 18.113], [0.721, 2.997, 15.601], [7.372, 0.549, 21.569], [4.956, 3.94, 24.098], [8.796, 9.187, 23.615], [2.166, 4.074, 21.441], [10.103, 5.666, 20.049], [0.822, 2.192, 23.81], [4.956, 7.438, 24.1], [4.729, 3.999, 21.988], [0.699, 7.512, 20.152], [2.164, 7.338, 21.547], [9.899, 3.895, 21.925], [2.6, 3.158, 15.597], [7.751, 2.656, 11.275], [5.728, 4.074, 18.283], [3.007, 4.373, 16.897], [2.099, 4.572, 12.038], [9.86, 2.149, 19.971], [5.899, 4.016, 20.404], [9.401, 5.586, 16.782], [7.907, 5.627, 15.533], [2.688, 1.4, 16.367], [0.165, 7.622, 18.068], [2.059, 6.163, 18.89], [4.566, 9.262, 19.961], [0.462, 0.377, 18.159], [6.889, 7.301, 15.846], [8.042, 9.738, 17.83], [4.566, 5.572, 19.995], [4.167, 6.983, 16.2], [9.798, 9.202, 19.898], [0.633, 5.795, 17.34], [3.078, 8.666, 13.861], [4.715, 7.486, 21.922], [6.766, 2.623, 17.7], [4.233, 9.757, 12.999], [4.56, 0.7, 16.319], [8.572, 2.822, 17.564], [4.604, 2.683, 15.434], [2.602, 4.089, 13.853], [7.072, 5.65, 20.065], [9.791, 9.362, 17.604], [1.998, 6.627, 12.508], [3.923, 5.784, 18.046], [7.131, 2.45, 19.724], [4.682, 0.365, 14.297], [3.031, 6.727, 14.463], [3.329, 5.726, 21.607]]}, "structure_after_r2SCAN": {"cell_angstrom": [10.5, 10.5, 31.0], "elements": "Si Si O O Si O O Si O Si Si Si O O O O Si Si O O O O Si O O O O O Si O Si O O O O O Si O Si O Si O O O O O O O O O Si O Si Si Si Si O Si O O O O O Si Si O O O O O O Si O Hf O Hf O O O O O O O O O Hf O Hf Hf O O O O O O Hf Hf O Hf Hf O O O O O O Hf Hf O Hf Hf Hf O O Hf O Hf O O Hf O Hf O O Hf Hf O Hf O O O O O O Hf O O O O Hf O Hf O O Nb O O O Sc O Nb O Sc O O O O O O O O O O Nb O O Nb Nb Sc O O O O Nb O Sc O O Sc Sc", "tags": "011000010001101000101101010110100101011010111000000101110001111011010101222121111121211212211212111121122221112122212222222212112221112211221111111111111111111111111111111111111111", "positions_angstrom": [[4.136, 7.156, 6.566], [7.225, 9.979, 12.375], [6.232, 0.672, 11.788], [8.192, 3.64, 8.884], [0.783, 10.255, 6.218], [3.46, 0.611, 9.25], [5.888, 6.121, 8.785], [5.133, 6.098, 11.842], [10.328, 5.417, 8.163], [1.398, 2.364, 6.712], [1.23, 7.497, 6.137], [5.691, 8.153, 16.411], [8.322, 9.582, 11.229], [1.045, 3.868, 6.288], [2.496, 3.285, 10.587], [9.166, 0.664, 9.083], [3.33, 0.616, 7.643], [4.938, 7.411, 9.181], [6.023, 8.903, 12.637], [4.761, 0.127, 7.103], [5.586, 7.87, 18.015], [5.198, 2.657, 10.541], [5.347, 4.935, 7.762], [2.568, 8.847, 10.569], [4.253, 4.158, 8.672], [0.282, 8.512, 11.664], [7.31, 9.97, 7.319], [1.291, 6.517, 10.154], [9.284, 8.285, 11.082], [4.71, 5.647, 6.447], [8.802, 3.512, 10.368], [0.608, 2.029, 8.092], [0.932, 1.259, 5.582], [1.027, 0.441, 10.227], [3.703, 7.352, 8.125], [6.634, 5.563, 11.596], [5.804, 9.42, 7.387], [4.117, 4.909, 11.289], [8.142, 5.706, 12.194], [8.168, 1.87, 6.938], [0.034, 1.446, 9.477], [9.794, 10.191, 6.814], [3.253, 0.471, 11.805], [7.868, 10.473, 13.745], [6.335, 4.401, 15.501], [0.265, 6.257, 5.694], [1.03, 7.616, 7.766], [5.348, 8.243, 6.319], [2.071, 10.156, 7.236], [5.714, 8.797, 8.891], [7.937, 3.423, 7.311], [10.198, 2.706, 10.415], [8.584, 0.428, 7.561], [2.555, 10.494, 10.452], [3.989, 3.664, 10.189], [1.628, 7.708, 11.272], [6.418, 3.913, 7.134], [10.377, 4.962, 6.601], [2.784, 7.264, 5.709], [4.724, 7.286, 10.775], [4.789, 6.325, 13.358], [9.107, 4.902, 11.125], [6.059, 3.068, 13.033], [0.256, 6.779, 8.932], [5.854, 3.137, 14.603], [8.562, 7.245, 12.051], [2.973, 2.084, 7.013], [9.524, 7.663, 9.566], [0.846, 8.879, 5.367], [8.336, 5.274, 13.707], [8.918, 4.305, 6.356], [6.288, 2.275, 11.646], [3.772, 1.316, 25.303], [10.392, 8.313, 23.839], [6.258, 3.064, 23.539], [8.718, 6.567, 21.212], [6.256, 6.563, 23.546], [2.353, 1.296, 21.521], [9.872, 9.993, 15.591], [4.864, 3.145, 19.927], [1.988, 3.027, 19.732], [10.096, 1.347, 21.644], [1.007, 10.062, 23.547], [5.813, 9.784, 16.165], [1.004, 6.564, 23.552], [7.746, 10.613, 15.744], [7.552, 4.725, 21.436], [2.479, 3.064, 24.931], [10.092, 2.953, 17.381], [9.02, 4.812, 25.308], [8.981, 3.069, 23.344], [2.006, 10.072, 19.738], [5.801, 1.693, 17.858], [3.734, 3.071, 23.347], [4.853, 1.267, 21.671], [10.392, 4.814, 23.836], [3.398, 3.071, 21.261], [1.636, 6.683, 15.78], [6.112, 8.364, 19.963], [8.744, 3.07, 21.169], [6.257, 10.063, 23.544], [6.576, 1.952, 15.5], [7.623, 8.286, 21.435], [3.732, 10.062, 23.35], [3.77, 4.813, 25.306], [8.978, 6.563, 23.351], [2.478, 6.562, 24.936], [5.982, 1.256, 19.948], [7.189, 10.063, 19.796], [8.644, 10.083, 21.24], [2.478, 10.062, 24.934], [0.919, 1.283, 20.042], [9.021, 1.316, 25.298], [9.019, 8.313, 25.309], [7.727, 10.062, 24.932], [10.117, 8.331, 21.675], [10.395, 1.314, 23.831], [6.579, 4.812, 25.357], [3.729, 6.563, 23.349], [7.729, 3.064, 24.928], [3.769, 8.313, 25.304], [5.145, 1.314, 23.833], [6.582, 1.315, 25.357], [1.329, 4.812, 25.363], [0.906, 4.825, 19.945], [7.727, 6.562, 24.934], [8.678, 1.568, 16.857], [3.45, 10.03, 21.221], [1.332, 1.314, 25.357], [1.329, 8.316, 25.367], [6.579, 8.314, 25.36], [0.528, 4.767, 17.902], [0.648, 3.276, 15.722], [7.557, 1.442, 21.307], [5.141, 4.813, 23.832], [8.981, 10.06, 23.349], [2.382, 4.913, 21.328], [10.136, 6.594, 19.748], [1.007, 3.065, 23.544], [5.142, 8.311, 23.833], [4.964, 4.833, 21.732], [0.858, 8.357, 20.009], [2.344, 8.211, 21.354], [10.124, 4.757, 21.611], [2.517, 3.452, 15.672], [7.771, 2.648, 11.22], [5.72, 4.763, 17.99], [3.161, 4.696, 16.848], [2.112, 4.674, 12.026], [9.976, 3.069, 19.554], [6.059, 4.83, 20.121], [9.448, 6.598, 16.58], [7.878, 5.802, 15.536], [2.782, 1.764, 16.495], [0.582, 8.52, 17.869], [2.064, 6.566, 18.97], [4.734, 10.099, 19.679], [0.524, 1.19, 17.948], [6.956, 7.504, 15.655], [8.204, 9.563, 17.511], [4.699, 6.281, 19.742], [4.276, 7.388, 16.037], [9.974, 10.046, 19.724], [0.595, 6.606, 17.248], [3.19, 8.725, 13.73], [4.9, 8.324, 21.622], [6.759, 3.34, 17.354], [4.344, 9.85, 12.942], [4.579, 1.066, 16.183], [8.418, 4.193, 17.026], [4.331, 2.897, 14.998], [2.448, 4.44, 13.891], [7.197, 6.473, 19.788], [9.988, 10.08, 17.402], [2.137, 6.711, 12.427], [4.008, 6.255, 17.835], [7.302, 3.248, 19.362], [4.646, 0.52, 14.222], [3.143, 6.795, 14.36], [3.511, 6.58, 21.348]]}, "run_times": ["melt and quench of 2 cells with the learned potential PET-MAD, 64 runs (180 atoms): 2,268 to 5,567 s each on 4 vCPUs (AMD EPYC, Intel Xeon).", "r²SCAN relaxation, 128 runs (180 atoms): 93 to 1,139 s each on 16 vCPUs (AMD EPYC, Intel Xeon).", "HSE06 single point, 4 runs (180 atoms): 490 to 1,133 s each on 16 vCPUs (AMD EPYC, Intel Xeon)."]}